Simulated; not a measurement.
{"formula": "CaZnSbF", "space_group": "P4/nmm", "property": "band gap under pressure", "method": {"name": "r²SCAN, from cells of slightly less and more volume with the shape and atoms relaxed, at 0 K", "program": "dft", "known_error": "In our tests of r²SCAN on nine mostly stiff crystals without moments, the gap's dE/d ln V was on average 1.0 eV from the measured one and its dE/dP 7 meV per GPa, though a soft crystal's error per GPa can be many times that."}, "notes": ["The slopes leave out spin–orbit coupling, which can change them.", "The remaining notes are on the crystal's structure and ground state.", "With spin–orbit coupling a gap in r²SCAN is usually too narrow, so it needn't be nearer the real one than the gap without."], "caution": "The crystal's structure or ground state is in some doubt; see the notes after the results.", "values": {"gap_slope_with_pressure_meV_per_GPa": 23.0, "gap_slope_with_log_volume_eV": -1.28, "least_direct_gap_slope_with_log_volume_eV": -1.11, "hydrostatic_bulk_modulus_GPa": 55.5}, "structure": {"origin_choice": 2, "cell": {"a": 4.162, "c": 9.204}, "sites": [["Ca", "2c", 0.25, 0.25, 0.3717], ["Zn", "2a", 0.75, 0.25, 0], ["Sb", "2c", 0.25, 0.25, 0.812], ["F", "2b", 0.75, 0.25, 0.5]], "relaxed_in": "r²SCAN", "starting_structure": "a calculated one from the Alexandria database"}, "ground_state": {"method": "r²SCAN", "program": "dft", "energy_above_hull_meV_per_atom": 44, "band_gap_eV": 0.54, "band_gap_with_spin_orbit_eV": 0.37, "magnetic_order": "none"}, "notes_on_the_results": {"notes": ["With 2% less and more volume (steps of 0.02 in ln V), and the shape and atoms relaxed, the pressure changes by +1.16 and −1.06 GPa, which is a bulk modulus of 55.5 GPa. Each 1% of volume changes a by 0.28% and c by 0.44%.", "The r²SCAN gap changes by +25 meV when squeezed and by −26 meV when stretched, so dE/d ln V is −1.28 eV and dE/dP is 23.0 meV per GPa.", "The least direct gap changes by +21 meV when squeezed and by −23 meV when stretched, so its dE/d ln V is −1.11 eV and its dE/dP is 19.9 meV per GPa.", "The remaining notes are on the crystal's structure and ground state.", "Without spin–orbit coupling, a narrow gap in r²SCAN of a compound of Sb, Te, Hg or Tl can be too wide as well as too narrow."]}, "run_times": {"this_property": ["r²SCAN relaxation in a fixed cell, 5 runs (8 atoms, 256 k-points): from 10 s (1 step) to 18 s (4 steps) on 4 vCPUs (AMD EPYC), summing to 72 s.", "r²SCAN single point with band energies, 3 runs (8 atoms, bands at 25 k-points): from 7 s (144 k-points) to 9 s (128 k-points) on 4 vCPUs (AMD EPYC), summing to 24 s.", "Together these used 6.4 vCPU-minutes."]}}